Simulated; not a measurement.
{"formula": "C4H14B5NO11", "space_group": "P-1", "property": "Bader charges", "method": {"name": "r²SCAN+rVV10, with Bader's analysis of the density", "program": "our DFT code", "known_error": "In our tests on over 100 crystals, our DFT code's and VASP's mean charges of an element differed by 0.01 e in the median, and by about 0.3 e at most, in perchlorates, where our DFT code's match a calculation with all the electrons."}, "notes": ["Sites are numbered by element in the order of the structure's list, and are given only where an element's atoms differ by 0.05 e or more.", "A Bader charge is not an oxidation state: in a salt it's usually smaller, and in an alloy it also counts how the atoms share the space.", "Our own script averages the atoms' charges, and gives any maximum of the density on a bond between two like atoms of a non-metal or metalloid to those atoms.", "The remaining notes are on the crystal's structure and ground state.", "In a crystal of molecules, the gap in r²SCAN+rVV10 was typically 35 to 45% narrower than by G₀W₀ in our tests."], "structure": {"cell": {"a": 8.666, "b": 8.909, "c": 9.193, "alpha": 73.85, "beta": 78.65, "gamma": 64.27}, "sites": [["C", "2i", 0.002, 0.132, 0.2853], ["C", "2i", 0.0684, 0.6812, 0.795], ["C", "2i", 0.1514, 0.27, 0.0075], ["C", "2i", 0.2294, 0.0804, 0.075], ["H", "2i", 0.0163, 0.6113, 0.7514], ["H", "2i", 0.0193, 0.8808, 0.5918], ["H", "2i", 0.0557, 0.9383, 0.7491], ["H", "2i", 0.1108, 0.3482, 0.5212], ["H", "2i", 0.1726, 0.2913, 0.8839], ["H", "2i", 0.2083, 0.6259, 0.7749], ["H", "2i", 0.1747, 0.0123, 0.034], ["H", "2i", 0.2102, 0.3373, 0.0464], ["H", "2i", 0.2387, 0.9249, 0.2951], ["H", "2i", 0.2533, 0.1088, 0.2835], ["H", "2i", 0.2877, 0.1389, 0.6776], ["H", "2i", 0.3685, 0.0258, 0.0506], ["H", "2i", 0.3671, 0.6047, 0.4279], ["H", "2i", 0.4421, 0.6605, 0.929], ["B", "2i", 0.0712, 0.6445, 0.313], ["B", "2i", 0.2779, 0.6494, 0.1006], ["B", "2i", 0.3388, 0.3888, 0.3038], ["B", "2i", 0.4118, 0.734, 0.5418], ["B", "2i", 0.4573, 0.9127, 0.6639], ["O", "2i", 0.0294, 0.6605, 0.9546], ["O", "2i", 0.0841, 0.2721, 0.6142], ["O", "2i", 0.1351, 0.7369, 0.1903], ["O", "2i", 0.1586, 0.4719, 0.3612], ["O", "2i", 0.3175, 0.7215, 0.4461], ["O", "2i", 0.332, 0.7379, 0.971], ["O", "2i", 0.3531, 0.8874, 0.5848], ["O", "2i", 0.3686, 0.4777, 0.1489], ["O", "2i", 0.3829, 0.2108, 0.3049], ["O", "2i", 0.4048, 0.0635, 0.7054], ["O", "2i", 0.4454, 0.4009, 0.4043], ["N", "2i", 0.191, 0.0532, 0.2437]], "relaxed_in": "r²SCAN+rVV10", "starting_structure": "a measured one from the Crystallography Open Database"}, "values": {"mean_charges_e": {"C": 0.39, "H": 0.29, "B": 2.43, "O": -1.52, "N": -1.12}, "charges_of_unlike_sites_e": {"C1": 0.27, "C2": 0.52, "C3": 0.51, "C4": 0.28, "H1": 0.04, "H2": 0.07, "H3": 0.1, "H4": 0.65, "H5": 0.05, "H6": 0.05, "H7": 0.1, "H8": 0.06, "H9": 0.5, "H10": 0.51, "H11": 0.64, "H12": 0.07, "H13": 0.65, "H14": 0.64, "O1": -1.11, "O2": -1.46, "O3": -1.63, "O4": -1.62, "O5": -1.46, "O6": -1.46, "O7": -1.64, "O8": -1.62, "O9": -1.62, "O10": -1.46, "O11": -1.62}, "mean_basin_volumes_Å3": {"C": 7.7, "H": 4.4, "B": 1.5, "O": 16.4, "N": 10.6}}, "ground_state": {"method": "r²SCAN+rVV10", "program": "our DFT code", "energy_above_hull_meV_per_atom": 78, "magnetic_order": "none"}, "notes_on_the_results": {"notes": ["The basins leave out 5% of the cell, where the density is under 0.001 electrons per bohr³."]}, "run_times": {"this_property": ["Our DFT code, r²SCAN+rVV10 single point with Bader charges (70 atoms, 80 k-points): 68 s on 16 vCPUs (AMD EPYC)."]}}